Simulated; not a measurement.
{"formula": "Zr2Ga3", "space_group": "Fdd2", "property": "dilute substitutional solute", "of": {"solute": "Mn"}, "method": {"name": "r²SCAN supercell, relaxed in a fixed cell and corrected for its strain", "program": "dft", "known_error": "In pure non-magnetic metals, plain r²SCAN missed 22 measured heats of solution by 0.13 eV on average and up to 0.5, 32 changes of volume by 0.6 Å³ and up to 3.8, with transition metals' the worst, and 18 bindings with a vacancy by 0.07 eV and up to 0.2, and all three heats at saturation were 0.3 to 0.7 eV too high; no compound was checked."}, "notes": ["One atom of Mn took the place of one of Ga or Zr in a supercell of 60 atoms that repeats every 9.5 Å, and the atoms were relaxed in the fixed cell. Each of three unlike sites was calculated.", "An element's sites are numbered in the order in which the structure lists them."], "structure": {"cell": {"a": 9.459, "b": 13.804, "c": 5.497}, "sites": [["Zr", "16b", 0.0714, 0.198, 0], ["Ga", "8a", 0, 0, 0.1412], ["Ga", "16b", 0.0703, 0.1169, 0.5093]], "relaxed_in": "r²SCAN", "starting_structure": "a calculated one from the Materials Project"}, "values": {"replaces": "Ga", "site": ["Ga", "8a", 0, 0, 0.1412], "heat_of_solution_from_its_element_eV": 0.25, "chemical_potential_of_the_replaced_atom_for_that_heat_from_its_element_eV": -0.53, "heat_of_solution_at_saturation_eV": 0.3, "change_of_volume_Å3_per_solute_atom": 0.9, "solute_moment_μB": 3.5}, "ground_state": {"method": "r²SCAN", "program": "dft", "energy_above_hull_meV_per_atom": 0, "magnetic_order": "none"}, "notes_on_the_results": {"notes": ["Its heat of solution on Ga1 is 0.25 eV, counted from antiferromagnetic δ-Mn (space group Im-3m, lower in r²SCAN than its usual form). That is for the growth of the host that favours the solute most, with a chemical potential, counted from the element at 0 K, of −0.53 eV for Ga, in equilibrium with solid ZrGa from the Materials Project. The heat would be 0.77 eV on Ga2 and 0.85 eV on Zr, in the growth that favours each. So those differences needn't be site preferences. The Mn prefers the site of Ga1 to that of Zr by 0.70 eV where the host is grown poorest in Ga, and the site of Ga1 to that of Zr by 0.54 eV where it is poorest in Zr. At saturation the heat on Ga1 is 0.30 eV, with chemical potentials, counted from the elements at 0 K, of −0.05 eV for Mn and −0.53 eV for Ga, in equilibrium with solid ZrGa from the Materials Project and solid Mn₃Ga from the Materials Project. The higher the heat at saturation, the less dissolves.", "With the Mn on Ga1, relaxing moves the nearest atoms: 4 Ga by under 0.01 Å on average; 4 Zr by 0.04 Å inwards on average. The Mn ends 0.23 Å off the site, and as nearest neighbours has 4 Ga at 2.51 to 2.54 Å and 4 Zr at 2.94 to 2.98 Å. By the cell's stress and the host's bulk modulus, each atom of Mn would swell the crystal by 0.9 Å³, or 5% of a mean atom's volume. The Mn has a moment of 3.48 μB. A real solute's may fluctuate or be screened, which this calculation can't show, and its size and heat depend on it. The cell has a net moment of 2.73 μB, along the solute's.", "On Ga2 the Mn would change the volume by +1.6 Å³, has a moment of 3.69 μB, and has 4 Ga at 2.59 to 2.73 Å and 6 Zr at 2.86 to 3.01 Å. On Zr it would change the volume by −4.7 Å³, has a moment of 3.90 μB, and has 9 Ga at 2.77 to 3.24 Å and 4 Zr at 3.34 to 3.39 Å.", "No site between the atoms was calculated. Each cell was relaxed again after the Mn had been pushed 0.3 Å off its place, so that no symmetry could hold it. That gained no more than 0.02 eV. A lower form may still have been missed. Zero-point motion and the entropy of vibrations are left out."]}, "run_times": {"this_property": ["Choice of a supercell: 3 s on 16 vCPUs (AMD EPYC).", "r²SCAN single point, 9 runs: from 13 s (10 atoms, 864 k-points) to 9.9 min (60 atoms, 144 k-points, spin-polarised) on 16 vCPUs (AMD EPYC), summing to 35 min.", "r²SCAN relaxation in a fixed cell, 12 runs (60 atoms, 3×3×3 k-mesh): from 53 s (4 steps) to 4.8 min (spin-polarised, 5 steps) on 16 vCPUs (AMD EPYC), summing to 33 min.", "Together these used 18 vCPU-hours.", "Its runs, timed or not, include those on the perfect crystal, but not any shared ones behind its elements' energies and its competing phases."]}}